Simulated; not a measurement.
{"material": "amorphous Hf₆₉Nb₂₅Bi₆ oxide", "nominal_atomic_percent": {"Bi": 1.94, "Hf": 22.29, "Nb": 8.08, "O": 67.69}, "how_its_cells_were_made": "The learned potential PET-MAD-S 1.6 cooled 6 melts of about 99 atoms (starting temperature 4200 to 4500 K) at 92 to 98 K/ps, with its pressure corrected to DFT's, to 45% of their starting temperature, and then to 300 K in a few ps. VASP, in r²SCAN+rVV10 without spin, then relaxed each glass's atoms and volume at 0 K. Springs kept the hot anions from pairing. So fast a quench leaves more disorder than a real glass has, and the composition may really crystallise or unmix.", "cell": "Number 3 of 6. One cell's values scatter about the glass's.", "atoms_in_the_cell": {"Bi": 2, "Hf": 22, "Nb": 8, "O": 67}, "structure": {"method": "A learned potential's quench, last relaxed in r²SCAN+rVV10 by our DFT code.", "cubic_cell_side_angstrom": 10.937, "positions_angstrom": {"Bi": [[4.42, 1.96, 5.39], [7.81, 5.15, 1.16]], "Hf": [[8.18, 0.91, 10.92], [3.36, 2.56, 8.45], [4.75, 5.44, 4.02], [5.46, 0.35, 9.25], [10.23, 10.4, 2.98], [9.97, 2.64, 2.25], [3.35, 10.93, 0.79], [4.22, 9.19, 3.91], [8.24, 1.81, 7.35], [0.05, 4.12, 7.94], [4.21, 5.33, 0.11], [4.18, 8.35, 9.41], [7.2, 7.62, 3.67], [7.02, 10.78, 4.31], [9.92, 7.07, 6.25], [6.0, 2.38, 1.79], [2.99, 3.3, 2.53], [7.4, 9.09, 7.11], [1.16, 6.98, 8.9], [7.94, 4.57, 4.95], [2.41, 9.87, 7.11], [0.99, 1.57, 5.45]], "Nb": [[0.8, 4.69, 0.75], [0.63, 1.27, 10.07], [10.37, 10.18, 7.32], [2.03, 5.25, 5.75], [1.47, 8.13, 0.91], [4.88, 5.21, 7.38], [8.25, 5.43, 8.38], [6.45, 8.76, 0.82]], "O": [[2.75, 4.6, 4.13], [4.01, 1.65, 1.8], [6.61, 4.63, 8.11], [2.62, 8.09, 8.11], [0.75, 10.49, 5.75], [4.99, 3.35, 3.45], [4.17, 4.32, 9.12], [5.95, 5.06, 5.71], [9.3, 4.98, 6.4], [7.09, 1.38, 3.12], [7.43, 0.18, 6.25], [3.55, 1.22, 9.99], [8.2, 5.94, 10.1], [4.99, 0.03, 4.43], [0.07, 2.7, 0.21], [7.34, 1.19, 9.03], [1.75, 5.4, 7.68], [3.58, 3.79, 6.7], [7.5, 2.89, 5.96], [0.96, 3.42, 2.42], [5.81, 4.09, 0.63], [5.38, 7.26, 0.01], [10.7, 1.27, 3.78], [6.16, 9.35, 8.63], [7.76, 9.84, 0.14], [0.58, 4.99, 9.88], [2.62, 9.16, 10.72], [8.65, 6.71, 4.66], [10.12, 1.27, 6.82], [10.28, 6.14, 8.17], [2.83, 6.71, 10.26], [6.78, 5.54, 3.4], [9.33, 9.03, 6.02], [7.62, 7.48, 1.67], [9.97, 4.71, 1.4], [5.06, 7.38, 3.66], [8.81, 10.04, 8.26], [3.1, 9.1, 5.45], [4.95, 6.83, 8.2], [8.93, 3.63, 3.58], [2.66, 3.93, 0.52], [5.06, 1.74, 7.85], [2.65, 1.17, 6.73], [6.13, 1.09, 0.26], [2.55, 1.96, 4.19], [1.26, 2.59, 8.74], [4.95, 9.85, 10.87], [0.92, 10.68, 8.52], [8.53, 9.61, 3.52], [1.4, 0.41, 0.62], [3.12, 9.55, 2.31], [0.4, 9.01, 2.19], [0.7, 6.45, 5.33], [9.11, 3.55, 8.48], [3.71, 6.17, 5.86], [0.26, 7.88, 10.53], [7.99, 7.14, 7.41], [3.92, 10.17, 8.35], [8.13, 2.7, 1.02], [3.99, 5.32, 2.09], [0.84, 3.56, 6.09], [6.53, 8.84, 5.23], [1.4, 6.33, 1.57], [0.27, 8.36, 7.49], [9.83, 0.89, 9.73], [9.58, 0.61, 1.55], [6.09, 9.45, 2.55]]}}, "density": {"method": "The volume that VASP's r²SCAN+rVV10 gave after the learned potential's quench.", "known_error": "It was 4% from the measured density (root mean square) in 45 oxide glasses and dense films.", "g_per_cm3": 7.82}, "thermal_conductivity": {"method": "Calculated by the harmonic theory of Allen and Feldman, in r²SCAN+rVV10 without spin, by our plane-wave PAW DFT code. That relaxed the cell's atoms again at its volume, to 0.003 eV/Å, and found its force constants by perturbation theory, at 500 eV and Γ. They were interpolated to 4×4×4 wavevectors, with the long-ranged forces of the Born charges. A mode's diffusivity sums its couplings to the others by the heat flux, and we gave that sum's delta function a Gaussian's standard deviation of 1.1 meV, which is four spacings of the lower half of the modes. The modes have Bose–Einstein statistics, and the structure is frozen at every temperature. Anharmonicity, the long free paths of sound waves, any electrons' heat and a film's interfaces are left out.", "known_error": "It usually reads low, and it failed its check on films. For about 55 bulk oxide glasses at room temperature, it gave a median 0.8 of the measured value, and 0.65 to 1.1 for eight in ten. About a quarter of those were measured as diffusivities, which we multiplied by our own heat capacities. For 19 oxide and nitride films the median was 0.8 too, but that range was 0.5 to 1.6, and it predicted the changes between one laboratory's films no better than assuming none. In–Zn and In–Ga–Zn oxides read 0.45 to 0.75, and no oxide of Hf or Zr could be checked. Other temperatures are nearly unchecked, and the cold values can be much lower still, as Si₃N₄'s was at 100 K.", "at_300_k_w_per_m_k": 0.753, "along_x_y_and_z_at_300_k_w_per_m_k": [0.772, 0.754, 0.733], "by_temperature_w_per_m_k": {"100 K": 0.365, "150 K": 0.506, "200 K": 0.614, "250 K": 0.694, "300 K": 0.753, "400 K": 0.828, "500 K": 0.871, "600 K": 0.897}}, "dielectric_response": {"method": "Perturbation theory in r²SCAN+rVV10 by our DFT code, on a shifted 2×2×2 mesh, with the ions' part from the harmonic modes at Γ. One soft mode can dominate that part in a cell.", "known_error": "These weren't themselves checked against measurements. In 356 oxide cells both constants were a median 2% above those of a method in VASP, whose static constant erred by about 25% against measured oxides. That one was 1.6 to 1.8 times too high for five of nine films with much La or Zr, and only 0.4 to 0.6 of the four highest measured constants, those of Nb₂O₅, SrTa₂O₆, LaLuO₃ and a bismuth borate.", "electronic_dielectric_constant": 4.49, "static_dielectric_constant": 21.5, "mean_born_charges_e": {"Bi": 4.8, "Hf": 5.14, "Nb": 5.9, "O": -2.53}}, "run_times": ["r²SCAN+rVV10 relaxation, perturbation theory with a field and Allen–Feldman sums in our DFT code (99 atoms): 832 s on 16 vCPUs (AMD EPYC)."]}